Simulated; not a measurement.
{"material": "amorphous As₃₈Ge₂₇Se₃₅", "family": "infrared chalcogenide glasses", "design": {"base": "Se", "second": "Ge", "second_percent": 27, "third": "As", "third_percent": 38, "fourth": null, "fourth_percent": 0}, "nominal_atomic_percent": {"As": 38.0, "Ge": 27.0, "Se": 35.0}, "method": "One cell of this glass, which learned potentials quenched from the melt and DFT then relaxed. One cell's values scatter about the glass's. The melts were cooled under a load, which was chosen to bring six trial glasses near their measured densities. So fast a quench leaves more disorder than a real glass has, and the composition may really crystallise or unmix. VASP then calculated the cells in r²SCAN+rVV10 at one k-point, without spin. A cell counts as relaxed if no force is over 0.15 eV/Å. A learned potential proposes how the ions follow a strain or a field, and directions in which it slides are pinned. That can leave one cell's modulus a fifth too high. The moduli are Voigt's averages, an upper bound. Neighbours are counted within 0.4 Å of the sum of their covalent radii but not across four-membered rings, and their means are over the atoms. The mean bond length averages each kind of bond's median. The formation energy is from the elements' crystals and molecules, whose runs had their own cutoff and k-meshes, with no correction. The electrons' responses are plain r²SCAN's. The spectrum is of independent electrons on a finer mesh, with the empty bands raised by HSE06's shift. Tauc's line is fitted where α is 100,000 to 400,000 per cm. The index is at 1550 nm, from that spectrum alone. The index leaves out the defects' absorption, below the Tauc gap or under 0.25 eV in r²SCAN. A nearly gapless cell's index can be a fifth from the others'.", "check_against_measurements": {"summary": "Against measurements on chalcogenide films and glasses, this method's mean error, and its root-mean-square error in a change, were: density 3% low and 4% (32 cases, and 1 with no value); Young's modulus 14% low and 20% (32 cases); index 7% high and 11% (18 cases); dielectric constant κ 4% high and 24% (8 cases, and 2 with no value); Tauc gap 22% low and 29% (27 cases). Over amorphous materials of all sorts, they were 1% high and 2% for 50 bond lengths, and 1% high and 13% for 53 coordination numbers. Between like materials the Tauc gap did no better than predicting no change. There were too few cases to judge dielectric constant κ. No formation energy or thermal conductivity was compared.", "properties": {"density": {"bar": "met", "least_change_taken_as_resolved": "10%"}, "Young's modulus": {"bar": "missed, with an error in a change of 20%, against a bar of 13% and 44% for predicting no change", "least_change_taken_as_resolved": "22%"}, "refractive index": {"bar": "missed, with an error in a change of 11%, against a bar of 3.5% and 22% for predicting no change", "least_change_taken_as_resolved": "13%"}, "mean bond length": {"bar": "missed, with an error in a change of 2.7% among films, against a bar of 2% and 22% for predicting no change", "least_change_taken_as_resolved": "4%"}, "mean coordination number": {"bar": "missed, with an error in a change of 13% (15% among films), against a bar of 10% and 69% for predicting no change", "least_change_taken_as_resolved": "17%"}}, "failed": {"Tauc gap, between like materials": "an error in a change of 29%, against a bar of 9% and 24% for predicting no change"}}, "atoms_in_the_cell": {"As": 38, "Ge": 27, "Se": 35}, "density_g_per_cm3": 4.524, "youngs_modulus_gpa": 24.61, "mean_coordination": 2.92, "mean_bond_length_angstrom": 2.438, "formation_energy_ev_per_atom": -0.058, "static_dielectric_constant": 11.809, "refractive_index": 3.132, "tauc_gap_ev": 1.201, "bulk_modulus_gpa": 17.022, "shear_modulus_gpa": 9.773, "electronic_dielectric_constant": 8.891, "hse06_gap_between_levels_at_gamma_ev": 1.066, "failures": [], "structure_from_the_learned_potential": {"cubic_cell_side_angstrom": 14.026, "positions_angstrom": {"As": [[8.53, 10.059, 7.447], [3.813, 12.142, 10.055], [10.394, 13.725, 7.173], [3.943, 3.806, 9.344], [12.517, 10.245, 6.829], [7.609, 3.589, 10.753], [7.588, 7.427, 11.625], [7.485, 12.079, 8.452], [4.672, 3.332, 7.0], [5.646, 2.231, 10.192], [10.394, 5.415, 10.823], [2.638, 7.803, 13.802], [12.129, 2.575, 11.63], [11.116, 4.415, 13.039], [7.663, 5.341, 9.033], [6.355, 1.584, 13.9], [3.619, 12.604, 0.078], [13.984, 10.3, 2.803], [1.692, 11.157, 13.827], [4.057, 13.749, 11.922], [1.172, 12.664, 10.024], [11.254, 2.63, 5.008], [11.334, 13.455, 3.3], [11.201, 3.47, 9.499], [9.966, 13.629, 1.198], [7.912, 12.561, 1.998], [0.791, 5.1, 10.835], [11.439, 13.191, 10.393], [10.274, 0.945, 11.705], [6.088, 1.497, 7.882], [9.841, 0.578, 4.955], [5.243, 5.853, 8.963], [1.409, 7.011, 9.332], [13.472, 1.548, 5.424], [6.474, 13.733, 12.275], [9.203, 1.996, 9.699], [13.428, 0.419, 9.535], [5.213, 7.388, 10.941]], "Ge": [[0.83, 6.458, 12.879], [8.182, 9.726, 10.986], [12.27, 9.744, 4.461], [4.367, 6.248, 13.005], [4.517, 13.644, 8.09], [2.763, 2.139, 6.074], [6.536, 0.542, 2.085], [1.02, 8.982, 10.822], [10.367, 11.389, 6.48], [7.126, 8.026, 13.941], [6.272, 7.649, 5.445], [3.333, 10.466, 6.273], [1.787, 8.965, 3.856], [4.08, 2.446, 0.324], [8.223, 6.115, 5.796], [0.498, 12.697, 12.394], [3.38, 6.785, 6.678], [12.823, 13.981, 7.199], [9.569, 2.015, 1.617], [13.803, 6.631, 2.202], [8.919, 7.683, 3.073], [11.047, 7.658, 4.288], [7.134, 11.839, 13.793], [3.244, 1.724, 3.644], [12.663, 6.25, 10.49], [2.967, 9.689, 12.153], [2.381, 0.643, 0.535]], "Se": [[0.233, 10.613, 9.276], [13.814, 12.108, 6.066], [1.981, 6.773, 2.985], [5.741, 9.943, 0.298], [0.71, 3.294, 6.496], [0.016, 4.988, 0.513], [11.706, 2.485, 2.617], [13.06, 8.072, 12.09], [9.323, 8.11, 0.809], [7.275, 9.207, 3.933], [4.821, 13.944, 3.596], [13.014, 8.711, 1.306], [8.052, 4.099, 7.0], [3.522, 4.015, 12.615], [3.693, 10.305, 3.809], [4.595, 6.331, 4.531], [10.265, 7.19, 6.479], [1.282, 0.863, 2.612], [9.12, 11.055, 12.696], [5.859, 12.196, 6.691], [13.227, 7.006, 8.322], [12.322, 5.74, 3.807], [4.13, 3.573, 2.414], [1.457, 8.579, 6.166], [10.333, 11.22, 3.97], [12.267, 12.078, 12.39], [0.682, 0.976, 12.956], [5.01, 8.724, 7.186], [9.03, 3.497, 13.827], [9.935, 9.634, 9.372], [5.967, 6.136, 0.742], [8.271, 5.452, 3.52], [2.49, 13.933, 6.868], [7.753, 2.316, 3.111], [6.189, 10.74, 10.046]]}}, "structure_relaxed_by_dft": {"cubic_cell_side_angstrom": 14.06, "positions_angstrom": {"As": [[8.533, 10.008, 7.497], [3.703, 12.104, 10.068], [10.234, 13.737, 7.111], [3.968, 3.753, 9.383], [12.467, 10.344, 6.917], [7.616, 3.609, 10.803], [7.659, 7.351, 11.691], [7.493, 12.033, 8.521], [4.72, 3.278, 7.033], [5.689, 2.198, 10.221], [10.412, 5.446, 10.954], [2.714, 7.855, 13.774], [12.064, 2.551, 11.815], [11.116, 4.492, 13.166], [7.697, 5.365, 9.082], [6.389, 1.544, 13.853], [3.59, 12.591, 0.022], [14.052, 10.326, 2.912], [1.61, 11.218, 13.701], [4.072, 13.727, 11.9], [1.265, 12.784, 9.764], [11.212, 2.618, 4.958], [11.371, 13.45, 3.299], [11.275, 3.401, 9.621], [10.01, 13.713, 1.148], [7.97, 12.6, 1.942], [0.746, 5.152, 10.882], [11.278, 13.348, 10.425], [10.136, 0.982, 11.873], [6.101, 1.418, 7.905], [9.798, 0.548, 4.869], [5.265, 5.81, 9.034], [1.379, 7.038, 9.35], [13.406, 1.502, 5.415], [6.496, 13.712, 12.25], [9.212, 2.011, 9.786], [13.071, 0.734, 9.575], [5.259, 7.386, 10.982]], "Ge": [[0.87, 6.532, 12.915], [8.288, 9.653, 11.012], [12.297, 9.809, 4.545], [4.407, 6.228, 13.026], [4.458, 13.627, 8.104], [2.772, 2.136, 6.025], [6.562, 0.54, 2.031], [1.051, 9.029, 10.824], [10.302, 11.401, 6.436], [7.157, 8.026, 13.984], [6.327, 7.623, 5.538], [3.341, 10.459, 6.445], [1.827, 8.965, 3.946], [4.108, 2.408, 0.263], [8.274, 6.096, 5.847], [0.556, 12.761, 12.13], [3.401, 6.744, 6.749], [12.651, 0.065, 7.301], [9.584, 2.084, 1.602], [13.892, 6.69, 2.221], [8.966, 7.695, 3.105], [11.108, 7.692, 4.306], [7.222, 11.826, 13.769], [3.267, 1.757, 3.603], [12.645, 6.313, 10.592], [3.007, 9.774, 12.106], [2.378, 0.631, 0.478]], "Se": [[0.377, 10.614, 9.202], [13.739, 12.228, 6.176], [2.061, 6.83, 2.954], [5.784, 9.962, 0.27], [0.681, 3.256, 6.444], [0.031, 5.048, 0.512], [11.732, 2.565, 2.571], [13.15, 8.172, 12.175], [9.353, 8.152, 0.841], [7.356, 9.211, 4.038], [4.838, 13.985, 3.548], [13.058, 8.772, 1.38], [8.153, 4.084, 7.077], [3.573, 4.007, 12.577], [3.688, 10.381, 3.972], [4.635, 6.344, 4.593], [10.301, 7.212, 6.505], [1.297, 0.913, 2.57], [9.231, 11.02, 12.727], [5.863, 12.134, 6.748], [13.218, 6.975, 8.384], [12.569, 5.862, 3.998], [4.187, 3.574, 2.346], [1.469, 8.554, 6.247], [10.337, 11.258, 3.891], [12.346, 12.129, 12.251], [0.74, 0.982, 12.873], [5.071, 8.658, 7.305], [8.989, 3.63, 13.94], [10.029, 9.598, 9.375], [5.97, 6.164, 0.783], [8.292, 5.468, 3.547], [2.561, 13.908, 6.657], [7.722, 2.353, 3.06], [6.309, 10.686, 10.192]]}}, "run_times": ["melt and quench on a learned NEP in LAMMPS, and an anneal on PET-MAD-S 1.6, 6 runs (100 atoms): 946 to 1,422 s each on 4 vCPUs (AMD EPYC).", "r²SCAN+rVV10 relaxation in VASP, 6 runs (100 atoms): 298 to 842 s each on 16 vCPUs (AMD EPYC, Intel Xeon).", "r²SCAN response to a field in VASP, 4 runs (100 atoms): 1,530 to 2,352 s each on 16 vCPUs (AMD EPYC).", "r²SCAN+rVV10 force constants in VASP, 4 runs (100 atoms): 448 to 685 s each on 16 vCPUs (AMD EPYC, Intel Xeon).", "r²SCAN+rVV10 elastic constants in VASP, 6 runs (100 atoms): 498 to 1,169 s each on 16 vCPUs (AMD EPYC).", "HSE06 levels in VASP, 4 runs (100 atoms): 92 to 198 s each on 16 vCPUs (AMD EPYC, Intel Xeon).", "r²SCAN optical spectrum in VASP, 4 runs (100 atoms): 435 to 594 s each on 16 vCPUs (AMD EPYC, Intel Xeon)."]}